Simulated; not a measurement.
{"formula": "Y6PdAs2Se3", "space_group": "C2/m", "property": "relaxed structure and formation energy", "method": {"name": "r²SCAN", "program": "dft", "known_error": "On compounds other than oxides and halides in our tests, it missed measured formation enthalpies by 0.06 eV per atom and volumes by 1.6% on average. Its competing phases and elements may have used any of our builds. Put on one zero, their energies agreed within 0.13 meV per atom in nine of ten, but about one magnetic run in fifty ended in another state."}, "notes": ["A learned potential took the relaxation's first steps, and DFT finished it. No distortion of lower symmetry was looked for, except any that an order of spins or orbitals brings, so the crystal may be unstable against one.", "The hull is built from a list of measured and predicted phases of these elements, in the same method. Most of those were relaxed by a learned potential and then loosely by DFT, which in a few left the potential's cell as it was.", "In our tests the cohesive energies of 22 transition metals missed by 0.4 eV per atom on average, and a compound carries its elements' errors in proportion.", "The states at the Fermi level are averaged over about 0.1 eV.", "A label such as Y1 counts that element's sites, in the structure's order.", "Our list of phases has no other structure of this formula, so none was compared."], "values": {"formation_energy_eV_per_atom": -1.777, "energy_above_hull_meV_per_atom": 39, "cohesive_energy_eV_per_atom": 5.29, "band_gap_eV": 0.0, "states_at_fermi_level_per_eV_per_atom": 0.49, "unenhanced_sommerfeld_coefficient_mJ_per_K2_per_mol_of_atoms": 1.16, "density_g_per_cm3": 5.83, "volume_Å3_per_atom": 24.37, "magnetic_order": "none", "dimensions_of_bonding": 3, "is_polar": false, "nearest_neighbours_Å": {"Y–Pd": 2.83, "Y–As": 2.84, "Y–Se": 2.9}, "neighbours": {"Y1": "2 As at 2.86 Å, 1 Pd at 2.88 Å and 3 Se (1 at 2.90 and 2 at 2.95 Å)", "Y2": "3 As (2 at 2.84 and 1 at 2.86 Å) and 3 Se (2 at 2.93 and 1 at 2.97 Å) [YAs₃Se₃ octahedron]", "Y3": "2 Pd at 2.83 Å, 1 As at 2.88 Å and 3 Se (2 at 2.96 and 1 at 2.98 Å)", "Pd": "6 Y (4 at 2.83 and 2 at 2.88 Å) [octahedron]", "As": "6 Y (2 at 2.84, 3 at 2.86 and 1 at 2.88 Å)", "Se1 and Se2": "6 Y at 2.90 to 2.98 Å"}, "shortest_distances_of_other_pairs_Å": {"Y–Y": 3.94}, "lowest_mixture_of_other_formulas": [{"formula": "Y2AsSe", "space_group": "R-3m", "share_of_atoms": 0.667, "formation_energy_eV_per_atom": -1.984, "structure_is_by_analogy": true}, {"formula": "Y6PdSe5", "space_group": "C2/m", "share_of_atoms": 0.2, "formation_energy_eV_per_atom": -1.854, "structure_is_from": "Alexandria"}, {"formula": "YPd", "space_group": "Cmcm", "share_of_atoms": 0.133, "formation_energy_eV_per_atom": -0.921, "structure_is_from": "the Materials Project"}], "energy_above_that_mixture_meV_per_atom": 39}, "structure": {"cell": {"a": 17.972, "b": 4.066, "c": 8.241, "beta": 103.83}, "sites": [["Y", "4i", 0.1651, 0, 0.0885], ["Y", "4i", 0.1698, 0, 0.5757], ["Y", "4i", 0.4987, 0, 0.76], ["Pd", "2a", 0, 0, 0], ["As", "4i", 0.3337, 0, 0.6671], ["Se", "2c", 0, 0, 0.5], ["Se", "4i", 0.331, 0, 0.1685]], "relaxed_in": "r²SCAN", "before_relaxation": {"source": "a calculated one from the Alexandria database", "space_group": "C2/m", "cell": {"a": 17.983, "b": 4.084, "c": 8.271, "beta": 103.76}, "sites": [["Y", "4i", 0.1656, 0, 0.0891], ["Y", "4i", 0.1698, 0, 0.5766], ["Y", "4i", 0.4987, 0, 0.7564], ["Pd", "2a", 0, 0, 0], ["As", "4i", 0.334, 0, 0.6672], ["Se", "2c", 0, 0, 0.5], ["Se", "4i", 0.3315, 0, 0.1679]]}}, "notes_on_the_results": {"notes": ["Through its 2 As and 3 Se, Y1 shares edges with 8 Y, and corners with 9 Y (Y–As/Se–Y 87 to 179°). Through its 3 As and 3 Se, Y2 shares edges with 12 Y, and corners with 6 Y (Y–As/Se–Y 179 to 180°). Through its 1 As and 3 Se, Y3 shares edges with 5 Y, and corners with 10 Y (Y–As/Se–Y 87 to 180°). That count leaves out Pd.", "The formation energy is relative to hcp Y (ferromagnetic in r²SCAN, unlike the real metal; the moments lower that metal by about 40 meV per Y atom), fcc Pd (ferromagnetic in r²SCAN, unlike the real metal; the moments lower that metal by about 10 meV per Pd atom), black As (not its usual form) and trigonal Se.", "No lower state came from starting with parallel or opposed spins."]}, "run_times": {"relaxation_and_ground_state": ["The learned potential PET-MAD, first guess at the structure, which DFT may not use (12 atoms): 10 s on 4 vCPUs (Intel Xeon).", "r²SCAN single point, 4 runs (12 atoms): from 21 s (135 k-points, light settings) to 26 s (36 k-points, spin-polarised) on 4 vCPUs (AMD EPYC), summing to 90 s.", "r²SCAN single point, 9 runs: from 12 s (12 atoms, 135 k-points, spin-polarised, light settings) to 65 s (24 atoms, 72 k-points, spin-polarised, light settings) on 16 vCPUs (AMD EPYC), summing to 3.7 min.", "r²SCAN relaxation (12 atoms, 135 k-points, 5 steps): 16 s on 16 vCPUs (AMD EPYC).", "r²SCAN single point with band energies (12 atoms, 160 k-points, bands at 225 k-points): 18 s on 16 vCPUs (AMD EPYC).", "Together these used 75 vCPU-minutes."]}}